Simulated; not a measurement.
{"formula": "KSr(CO3)F", "space_group": "P-6m2", "property": "quasiparticle band gap", "method": {"name": "G₀W₀ from r²SCAN, without phonons or spin–orbit coupling, but for the values that name the coupling", "program": "dft", "known_error": "In our tests on 11 crystals to which it gave over 7 eV, G₀W₀ from r²SCAN missed the measured band gap by 0.45 eV on average and by up to 0.9, and was too wide in all five oxides and too narrow in three of four fluorides."}, "notes": ["For the gap with spin–orbit coupling, each band edge is moved as the coupling moves it in r²SCAN.", "Excitons absorb light below this gap: by some tens of meV in a covalent semiconductor, by up to several tenths of an eV in an oxide, and by 1 to 4 eV where molecular ions or separate groups, such as NO₂⁻ or VO₄³⁻, hold them.", "The DFT code gives the quasiparticle levels, and our own scripts extrapolate them in plane waves and k-points and interpolate them onto a denser mesh of k-points."], "caution": "Some of these results are doubtful; see the notes after them.", "structure": {"cell": {"a": 5.247, "c": 4.71}, "sites": [["K", "1a", 0, 0, 0], ["Sr", "1d", "1/3", "2/3", 0.5], ["C", "1f", "2/3", "1/3", 0.5], ["O", "3k", 0.8086, 0.1914, 0.5], ["F", "1c", "1/3", "2/3", 0]], "relaxed_in": "r²SCAN", "starting_structure": "a measured one from the Crystallography Open Database"}, "values": {"band_gap_eV": 7.57, "gap_type": "direct, or nearly so", "valence_top_at": "Γ", "conduction_bottom_at": "Γ", "least_direct_gap_eV": 7.57, "numerical_error_eV": 0.09, "quasiparticle_weight_at_valence_top": 0.81, "quasiparticle_weight_at_conduction_bottom": 0.89, "gap_between_the_same_states_in_r²SCAN_eV": 4.72, "gap_between_the_same_states_with_bare_exchange_eV": 14.0, "band_gap_with_spin_orbit_eV": 7.57, "least_direct_gap_with_spin_orbit_eV": 7.57}, "measured": ["Measured: optical gap 6.36 eV (single crystal, UV transmission cut-off wavelength)."], "ground_state": {"method": "r²SCAN", "program": "dft", "energy_above_hull_meV_per_atom": 8, "band_gap_eV": 4.72, "magnetic_order": "none"}, "notes_on_the_results": {"notes": ["Other k-points, in another valley or along a flat band, lie so near an edge in energy that whether the gap is direct is too close to tell. Taken at face value, the valence band is about as high at A as at Γ.", "On 96 k-points, with the screening and the empty bands cut off at 100 eV, G₀W₀'s gap is an unconverged 6.77 eV. Extrapolating the mesh, from 36 and 96 points, changes that by −0.01 eV. Extrapolating the basis, by runs with harder PAW files and cutoffs of up to 400 eV on a coarser mesh, and by a remainder that is fitted to higher cutoffs in small cells, changes it by +0.80 eV. The numerical error is about ±0.09 eV, mostly from the basis.", "Leaving out phonons usually makes so wide a gap wider than the real one, but G₀W₀ itself can fall short here, and the two errors then partly cancel: against measured gaps with the phonons' narrowing removed, G₀W₀ from r²SCAN was 0.3 eV too narrow in MgO and 0.9 in LiF.", "Spin–orbit coupling changes r²SCAN's gap by under 0.02 eV."]}, "run_times": {"this_property": ["G₀W₀@r²SCAN quasiparticle energies with their ground state, 5 runs (7 atoms): from 9 s (2×2×2 k-mesh, 279 bands, 100 eV screening cutoff) to 42 s (2×2×2 k-mesh, 1,093 bands, 260 eV screening cutoff) on 4 vCPUs (Intel Xeon), summing to 1.8 min.", "G₀W₀@r²SCAN quasiparticle energies with their ground state (7 atoms, 2×2×2 k-mesh, 2,064 bands, 400 eV screening cutoff): 18 s on 16 vCPUs (AMD EPYC).", "r²SCAN single point with band energies, 2 runs (7 atoms, 5×5×5 k-mesh): 9 s (bands at 17 k-points) and 9 s (bands at 1 k-point) on 4 vCPUs (Intel Xeon).", "r²SCAN+SOC single point with band energies (7 atoms, 5×5×5 k-mesh, with a search for the band edges over many further k-points): 4 s on 16 vCPUs (AMD EPYC).", "Together these used 14 vCPU-minutes."]}}